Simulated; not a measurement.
{"formula": "K3Pa2PuSe6", "space_group": "C2/m", "property": "magnetic ground state among collinear orders", "method": {"name": "r²SCAN+rVV10", "program": "dft", "known_error": "On compounds of Ce, Yb and the actinides in our tests, it told rightly whether a magnet has a net moment or is an antiferromagnet in 29 of 41, and gave moments to 30 of 43 that have no magnetic order."}, "notes": ["The moments are spins alone, and a site's is that within a sphere whose radius is about 0.4 of its atom's shortest bond.", "A label such as Se1 counts that element's sites, in the structure's order.", "The values with spin–orbit coupling rest on a further run, with no atom moved and the spins started along c. All the others leave it out. A small change in an actinide's spin doesn't show that the coupling matters little.", "Few compounds of Pa have been made, so a missing competing phase is likelier than usual.", "A partly filled 5f shell has several states in r²SCAN, and a calculation can end in one that is up to 0.1 eV per atom above the lowest, with another gap and another ranking of the magnetic orders.", "The moments on protactinium and plutonium are the spins alone, without the orbital moment, which opposes the spin and is usually as large or larger. The real moments on protactinium and plutonium, and their order, may be quite different, or they may vanish. With five 5f electrons plutonium's real moment is about 1 μB at most, and with six it is zero, so a larger spin here doesn't mean a larger real moment.", "r²SCAN puts the filled 5f levels of protactinium and plutonium too high and the empty ones too low, so the real gap may be much wider than r²SCAN's.", "The ground state's band edges weren't searched for again with spin–orbit coupling, so its gap with that may be too wide. The ground state's two gaps alone don't show whether spin–orbit coupling has inverted the bands."], "caution": "Some of these results are doubtful; see the notes after them.", "structure": {"cell": {"a": 7.254, "b": 12.567, "c": 8.071, "beta": 107.44}, "sites": [["K", "2a", 0, 0, 0], ["K", "4g", 0, 0.3357, 0], ["Pa", "4h", 0, 0.167, 0.5], ["Pu", "2d", 0, 0.5, 0.5], ["Se", "4i", 0.2312, 0, 0.7148], ["Se", "8j", 0.2422, 0.3299, 0.7157]], "relaxed_in": "r²SCAN+rVV10", "starting_structure": "a calculated one from the Alexandria database"}, "values": {"magnetic_order": "antiferromagnetic", "kind_of_order_is_decided_in_this_method": true, "net_moment_μB_per_formula_unit": 0.0, "site_moments_μB": {"Pa": [1.23, -1.23], "Pu": [5.16, -5.16], "Se1": [0.04, -0.04], "Se2": [0.04, -0.04]}, "with_spin_orbit": {"sizes_of_spin_moments_μB": {"Pa": 1.12, "Pu": 4.94}}, "without_it_on_the_same_k_points": {"sizes_of_spin_moments_μB": {"Pa": 1.23, "Pu": 5.16}}}, "ground_state": {"method": "r²SCAN+rVV10", "program": "dft", "energy_above_hull_meV_per_atom": 19}, "notes_on_the_results": {"notes": ["By their coarse meshes of k-points, the list's energies can be several meV off.", "Spins are parallel out to 7.25 Å, and opposed in all of the Pa–Pa pairs at 8.07 Å and in all of the Pu–Pu pairs at 8.07 Å. The spins form alternating (001) layers, 7.7 Å apart.", "This is the lowest state found from 14 collinear starts. The list's distances and energies, per Pa or Pu atom, are from rougher runs with fewer k-points, on the structure relaxed from parallel spins. With the full k-points, and relaxed only where that promised a gain, this state lies 1.8 meV per Pa or Pu atom below parallel spins. Relaxing this order promised next to no gain, so its structure is the one to which the parallel start relaxed. The list leaves out further states, from +63 up."]}}